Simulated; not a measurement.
{"material": "Al0.67Sc0.33N with La on 16.7% of the cation sites, as a (0001) film at +1% biaxial strain", "wanted": "its permittivity, stiffness and piezoelectric constants", "series": ["Wurtzites with 8 La on cation sites, in a cell of 48 formula units, as a film at +1% strain: the host changes", "Al0.67Sc0.33N with 8 X on cation sites, in a cell of 48 formula units, as a film at +1% strain: the element X changes", "Al0.67Sc0.33N with n La on cation sites, in a cell of 48 formula units, as a film at +1% strain: the number n changes", "Al0.67Sc0.33N with 8 La on cation sites, in a cell of 48 formula units, as a film: the strain changes"], "method": "Plane-wave PAW DFT in our DFT code, at 0 K, in a neutral periodic cell of 48 formula units, Al24Sc16La8N48, with a smooth cutoff centred at 570 eV (510 in HSE06). Structures were searched with the learned potential PET-MAD, and relaxed on the forces of r²SCAN+rVV10. The cations are in one fixed quasi-random arrangement. The film is a bulk cell with no surfaces, whose plane is held at this strain from the same composition's stress-free wurtzite phase (positive is tensile). Its height is free. Values in r²SCAN, PBEsol and LDA are each relaxed again in that functional, on its own lattice. Gaps are between the last filled and the first empty level on four k-points that include Γ, after a search for lower electronic states, and HSE06's are on the r²SCAN+rVV10 structures. Optical permittivities and Born charges are by perturbation theory, on k-points that our DFT code refines. The ions' harmonic response, the stiffness and the Berry phases are by finite differences on the k-point (¼, ¼, ¼).", "definitions": "Permittivities are relative and at fixed strain, stiffnesses are at fixed field, and piezoelectric constants are the proper ones. All are those of one domain, with no part from moving walls, hopping defects or a change of phase. Axis 3 is c, from a cation to the anion that it bonds along c, and the tensors are averaged about it. d33f = e33/C33 and e31f = e31 − e33·C13/C33 are a clamped film's, kt² = e33²/(e33² + ε₀·ε33·C33), and the sound speed is the longitudinal one at open circuit. Stiffnesses are the slopes of the stress in the strained state, and C13 is that of σ3. The effective polar frequency is that at which one vibration with all the Born charges' strength would give the ions' part of the permittivity. The shifts are means along axis 3, for a field or a strain along it, and linearity is tested only there. Coordinations are Hoppe's effective ones.", "known_errors": ["Mean errors of r²SCAN+rVV10 against measurements at room temperature, with marks that were set beforehand: undoped wurtzites' stiffness, 5% on 15 values (mark 10%); undoped wurtzites' piezoelectric constants, 17% on 6 values (mark 20%); undoped wurtzites' static permittivity, 8% on 5 values (mark 15%); AlScN's stiffness, 5% on 14 values (mark 10%) and 8% on 6 changes with doping (mark 50%); AlScN's piezoelectric constants e, 10% on 11 values (mark 20%) and 22% on 2 changes with doping (mark 50%); AlScN's piezoelectric constants d, 13% on 7 values (mark 30%); d33 in wurtzite alloys other than AlScN, 57% on 4 values (mark 30%), which misses; their gain in d33, 37% on 6 changes with doping (mark 50%); AlN alloys' coupling, 36% on 7 values (mark 30%) and 65% on 2 changes with doping (mark 50%), which misses; AlN alloys' sound speed, 6% on 5 values (mark 7%) and 20% on 3 changes with doping (mark 50%); AlN alloys' static permittivity, 19% on 8 values (mark 20%); wurtzites' optical permittivity, 12% on 11 values (mark 10%) and 37% on 5 changes with doping (mark 50%), which misses.", "For AlN and its alloys alone, the sizes were off by these amounts: static permittivity −35 to +15% (9 values); constants e −13 to +24% (14 values); constants d −22 to +28% (9 values); coupling −4 to +94% (7 values); stiffness −16 to +14% (19 values); optical permittivity −6 to −3% (3 values).", "Most alloys' measured values are films' or resonators', and laboratories differ by up to about half, so that error may not all be the method's. Strained films, GaN's piezoelectric constants and hosts other than AlN, GaN and ZnO weren't checked against measurements.", "Against denser k-meshes, in three alloys, the semilocal permittivities, stiffnesses and e33 moved by 0.2% at most, and the shears' e by under 2%.", "In 8 polar cells VASP, along our DFT code's patterns of shifts, differed on average by 12.6% in the ions' part of ε33, 1.2% in e33 and 0.3% in C33.", "In 12 nitride alloys, the standard deviation between two or three quasi-random arrangements was 0 to 8% in e33, 1 to 12% in d33f and 0 to 5% in ε33."], "phases": {"wurtzite": {"static_permittivity_33": {"r²SCAN+rVV10": 17.2, "r²SCAN": 17.33, "PBEsol": 18.4, "LDA": 18.04}, "static_permittivity_11": {"r²SCAN+rVV10": 13.48, "r²SCAN": 13.48, "PBEsol": 14.16, "LDA": 14.03}, "optical_permittivity_33": {"r²SCAN+rVV10": 5.97, "r²SCAN": 5.93, "PBEsol": 6.61, "LDA": 6.59}, "optical_permittivity_11": {"r²SCAN+rVV10": 5.84, "r²SCAN": 5.79, "PBEsol": 6.41, "LDA": 6.41}, "e33_C_per_m2": {"r²SCAN+rVV10": 2.28, "r²SCAN": 2.2, "PBEsol": 2.47, "LDA": 2.56}, "e31_C_per_m2": {"r²SCAN+rVV10": -0.67, "r²SCAN": -0.65, "PBEsol": -0.67, "LDA": -0.71}, "e15_C_per_m2": {"r²SCAN+rVV10": -0.43, "r²SCAN": -0.4, "PBEsol": -0.42, "LDA": -0.46}, "d33f_pm_per_V": {"r²SCAN+rVV10": 12.12, "r²SCAN": 11.63, "PBEsol": 14.57, "LDA": 14.61}, "e31f_C_per_m2": {"r²SCAN+rVV10": -2.04, "r²SCAN": -1.95, "PBEsol": -2.29, "LDA": -2.41}, "thickness_coupling_kt2_percent": {"r²SCAN+rVV10": 15.4, "r²SCAN": 14.3, "PBEsol": 18.1, "LDA": 19.0}, "C33_GPa": {"r²SCAN+rVV10": 188, "r²SCAN": 189, "PBEsol": 169, "LDA": 175}, "C11_GPa": {"r²SCAN+rVV10": 205, "r²SCAN": 206, "PBEsol": 197, "LDA": 204}, "C12_GPa": {"r²SCAN+rVV10": 122, "r²SCAN": 119, "PBEsol": 121, "LDA": 128}, "C13_GPa": {"r²SCAN+rVV10": 113, "r²SCAN": 112, "PBEsol": 111, "LDA": 117}, "C44_GPa": {"r²SCAN+rVV10": 76, "r²SCAN": 76, "PBEsol": 73, "LDA": 76}, "sound_speed_along_c_km_per_s": {"r²SCAN+rVV10": 7.32, "r²SCAN": 7.33, "PBEsol": 7.04, "LDA": 7.12}, "gap_eV": {"r²SCAN+rVV10": 2.44, "r²SCAN": 2.46, "PBEsol": 2.06, "LDA": 2.08, "HSE06": 3.2}, "lattice_constants_A": {"r²SCAN+rVV10": [3.451, 5.099], "r²SCAN": [3.457, 5.115], "PBEsol": [3.454, 5.063], "LDA": [3.426, 5.014]}, "what_explains_them_in_r²SCAN+rVV10": {"c_over_a": 1.477, "mean_u": 0.4051, "least_and_most_buckling_of_a_column_A": [0.17, 0.69], "volume_per_cation_site_A3": 26.29, "density_g_per_cm3": 4.145, "by_element": {"Al": {"coordination": 3.9, "bond_A": 1.927, "bader_charge_e": 2.48, "born_charge_11_33_e": [2.69, 2.71], "shift_against_N_pm_per_MV_per_cm": 0.35, "shift_against_N_pm_per_percent_of_strain": 1.03}, "Sc": {"coordination": 4.1, "bond_A": 2.12, "bader_charge_e": 1.88, "born_charge_11_33_e": [3.06, 3.42], "shift_against_N_pm_per_MV_per_cm": 0.6, "shift_against_N_pm_per_percent_of_strain": 1.99}, "La": {"coordination": 4.2, "bond_A": 2.385, "bader_charge_e": 1.81, "born_charge_11_33_e": [3.9, 3.87], "shift_against_N_pm_per_MV_per_cm": 0.69, "shift_against_N_pm_per_percent_of_strain": 1.81}, "N": {"coordination": 3.4, "bond_A": 1.998, "bader_charge_e": -2.17, "born_charge_11_33_e": [-3.01, -3.14]}}, "mean_stress_in_the_plane_GPa": 2.0, "effective_polar_frequency_11_33_per_cm": [465, 399], "ions'_part_of_the_permittivity_33": {"linear": 11.24, "between fields of ±1 MV/cm": 11.2}, "with_the_ions_clamped": {"e33_C_per_m2": -0.55, "C33_GPa": 318}, "ions'_part_of_e33_C_per_m2": {"linear": 2.83, "between strains of ±0.5%": 2.84}}}}, "changes": {"from": "Al0.67Sc0.33N with La on 16.7% of the cation sites, as a (0001) film at 0% biaxial strain", "the wurtzite phase's static permittivity along c": {"r²SCAN+rVV10": 0.47, "r²SCAN": 0.49, "PBEsol": 0.58, "LDA": 0.54, "methods_agree_on_the_sign": "yes"}, "the wurtzite phase's e33, in C/m²": {"r²SCAN+rVV10": 0.19, "r²SCAN": 0.18, "PBEsol": 0.21, "LDA": 0.2, "methods_agree_on_the_sign": "yes"}, "the wurtzite phase's d33 with its plane clamped, in pm/V": {"r²SCAN+rVV10": 1.56, "r²SCAN": 1.52, "PBEsol": 1.96, "LDA": 1.92, "methods_agree_on_the_sign": "yes"}, "the wurtzite phase's thickness coupling kt², in %": {"r²SCAN+rVV10": 2.4, "r²SCAN": 2.3, "PBEsol": 2.8, "LDA": 2.8, "methods_agree_on_the_sign": "yes"}, "the wurtzite phase's C33, in GPa": {"r²SCAN+rVV10": -10, "r²SCAN": -11, "PBEsol": -10, "LDA": -11, "methods_agree_on_the_sign": "yes"}}, "r²SCAN+rVV10_structure_of_the_wurtzite_phase": {"cell_A": [[10.353, 0.0, 0.0], [0.0, 11.954, 0.0], [0.0, 0.0, 10.197]], "fractional_positions": {"Al": "0.0020 0.0075 0.0067; 0.1666 0.2358 0.0177; 0.9888 0.1477 0.2468; 0.9945 0.9968 0.4999; 0.9969 0.1449 0.7558; 0.1626 0.9311 0.2528; 0.0258 0.5059 0.5144; 0.0019 0.6780 0.7743; 0.1567 0.9251 0.7575; 0.3474 0.1624 0.2548; 0.5009 0.4000 0.2741; 0.5152 0.2469 0.4966; 0.3515 0.5011 0.0171; 0.4921 0.7574 0.0134; 0.4986 0.9278 0.2517; 0.4798 0.7606 0.4958; 0.4914 0.9176 0.7614; 0.8461 0.2367 0.0043; 0.6703 0.1740 0.2429; 0.8416 0.2304 0.4999; 0.6737 0.1550 0.7620; 0.8323 0.9296 0.2473; 0.6328 0.5045 0.4639; 0.8410 0.9244 0.7739", "Sc": "0.1807 0.4126 0.2258; 0.0074 0.4889 0.9990; 0.1700 0.7638 0.9832; 0.1541 0.7642 0.5159; 0.3251 0.9998 0.0036; 0.4916 0.2521 0.9864; 0.3331 0.9937 0.4873; 0.3309 0.1543 0.7410; 0.5067 0.4083 0.7059; 0.3344 0.6871 0.2393; 0.3427 0.5231 0.4753; 0.3309 0.6807 0.7480; 0.6646 0.0045 0.9895; 0.8517 0.3901 0.2821; 0.8288 0.7650 0.9921; 0.6474 0.6802 0.2363", "La": "0.1529 0.2494 0.4744; 0.1981 0.4127 0.7635; 0.0005 0.6741 0.2414; 0.6687 0.0181 0.5008; 0.8465 0.3957 0.7192; 0.6686 0.4740 0.0317; 0.8125 0.7476 0.5145; 0.6414 0.6586 0.7591", "N": "0.0001 0.9978 0.1912; 0.1672 0.2261 0.2099; 0.9696 0.1398 0.4298; 0.1751 0.4448 0.4408; 0.9963 0.9915 0.6940; 0.1489 0.2223 0.7038; 0.0044 0.1630 0.9493; 0.1915 0.4057 0.0037; 0.9990 0.4808 0.1969; 0.1801 0.7850 0.1844; 0.0031 0.6568 0.4722; 0.1492 0.9302 0.4397; 0.0226 0.5288 0.7115; 0.1525 0.7658 0.7305; 0.0003 0.6671 0.9673; 0.1505 0.9355 0.9412; 0.3342 0.0069 0.2136; 0.5015 0.2529 0.1955; 0.3712 0.1616 0.4421; 0.4910 0.4003 0.4592; 0.3271 0.9859 0.7042; 0.5219 0.2277 0.6875; 0.3206 0.1681 0.9483; 0.4771 0.4182 0.9198; 0.3710 0.5015 0.2059; 0.4912 0.7794 0.1933; 0.3212 0.6968 0.4465; 0.4958 0.9065 0.4341; 0.3605 0.5246 0.6766; 0.4847 0.7774 0.6816; 0.3462 0.6601 0.9622; 0.4882 0.9047 0.9459; 0.6611 0.0122 0.2110; 0.8383 0.2276 0.1881; 0.6772 0.2073 0.4241; 0.9074 0.3812 0.4787; 0.6630 0.9919 0.7455; 0.8327 0.1953 0.6825; 0.6779 0.1789 0.9456; 0.8544 0.3889 0.9548; 0.6698 0.4785 0.2720; 0.8089 0.7769 0.2037; 0.6108 0.6597 0.4445; 0.8520 0.9201 0.4319; 0.6682 0.4910 0.6465; 0.8438 0.7638 0.7569; 0.6495 0.6717 0.9984; 0.8464 0.9387 0.9569"}}, "run_times": ["one phase's search with PET-MAD, and its r²SCAN+rVV10 relaxations in our DFT code, 2 runs (96 atoms): 278 to 316 s each on 8 vCPUs (AMD EPYC).", "one phase's r²SCAN+rVV10 relaxations in our DFT code as a clamped film, with starts and steps from PET-MAD (96 atoms): 193 s on 8 vCPUs (AMD EPYC).", "r²SCAN+rVV10 relaxations and responses to fields and strains, for 1 phase, in our DFT code (96 atoms): 1,715 s on 16 vCPUs (Intel Xeon).", "the phases relaxed again in r²SCAN, in our DFT code, with steps from PET-MAD (96 atoms): 374 s on 8 vCPUs (Intel Xeon).", "r²SCAN relaxations and responses to fields and strains, for 1 phase, in our DFT code (96 atoms): 1,016 s on 16 vCPUs (Intel Xeon).", "the phases relaxed again in PBEsol, in our DFT code, with steps from PET-MAD (96 atoms): 301 s on 8 vCPUs (Intel Xeon).", "PBEsol relaxations and responses to fields and strains, for 1 phase, in our DFT code (96 atoms): 1,146 s on 16 vCPUs (Intel Xeon).", "the phases relaxed again in LDA, in our DFT code, with steps from PET-MAD (96 atoms): 73 s on 8 vCPUs (AMD EPYC).", "LDA relaxations and responses to fields and strains, for 1 phase, in our DFT code (96 atoms): 728 s on 16 vCPUs (Intel Xeon).", "HSE06 single points in our DFT code, with a search for lower electronic states (96 atoms): 277 s on 16 vCPUs (AMD EPYC)."]}